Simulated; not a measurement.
{"formula": "Sc2Fe3Si", "space_group": "P6_3/mmc", "property": "magnetic moments under pressure", "method": {"name": "r²SCAN, from cells of slightly less and more volume with the shape and atoms relaxed, at 0 K", "program": "dft", "known_error": "In our tests of r²SCAN on three strongly magnetic metals, the net moment's fall with pressure was within 12% of the measured one in two of them, but three times too small in YFe₂, and in 29 crystals whose d ln m/d ln V was 1 or more, another meta-GGA found no magnetic order in half, and typically differed by a factor of two in the rest."}, "notes": ["The remaining notes are on the crystal's structure and ground state.", "r²SCAN can give a metal moments that are too large, or that the real one lacks, and can choose the wrong order."], "structure": {"cell": {"a": 4.994, "c": 8.051}, "sites": [["Sc", "4f", "1/3", "2/3", 0.0607], ["Fe", "6h", 0.8297, 0.6594, 0.25], ["Si", "2a", 0, 0, 0]], "relaxed_in": "r²SCAN", "starting_structure": "a calculated one from the Materials Project"}, "values": {"log_moment_slope_with_log_volume": 1.11, "hydrostatic_bulk_modulus_GPa": 125}, "ground_state": {"method": "r²SCAN", "program": "dft", "energy_above_hull_meV_per_atom": 0, "magnetic_order": "antiferromagnetic"}, "notes_on_the_results": {"notes": ["With 2% less and more volume (steps of 0.02 in ln V), and the shape and atoms relaxed, in the same magnetic order, the pressure changes by +2.61 and −2.40 GPa, which is a bulk modulus of 125 GPa. Each 1% of volume changes a by 0.32% and c by 0.36%.", "The integral of the spin density's size, which is 1.47 μB per atom, changes by −2.25% when squeezed and by +2.20% when stretched, so d ln m/d ln V is 1.11."]}, "run_times": {"this_property": ["r²SCAN relaxation in a fixed cell, 5 runs (12 atoms, 600 k-points, spin-polarised): from 22 s (1 step) to 44 s (3 steps) on 16 vCPUs (AMD EPYC), summing to 2.5 min."]}}